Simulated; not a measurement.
{"formula": "PbCu3V2O8Cl2", "space_group": "Ibam", "property": "magnetic ground state among collinear orders", "method": {"name": "r²SCAN", "program": "dft", "known_error": "On insulators without a U in our tests, it told rightly whether a magnet has a net moment or is an antiferromagnet in 124 of 135, missed measured ordered moments by 0.4 μB on average, and gave an order to 9 of 22 that really have none. Its competing phases and elements may have used any of our builds. Put on one zero, their energies agreed within 0.13 meV per atom in nine of ten, but about one magnetic run in fifty ended in another state."}, "notes": ["The moments are spins alone, and a site's is that within a sphere whose radius is about 0.4 of its atom's shortest bond.", "A label such as Cu1 counts that element's sites, in the structure's order.", "The values with spin–orbit coupling rest on a further run, with no atom moved and the spins started along c. All the others leave it out."], "caution": "Some of these results are doubtful; see the notes after them.", "values": {"magnetic_order": "antiferromagnetic", "kind_of_order_is_decided_in_this_method": true, "net_moment_μB_per_formula_unit": 0.0, "site_moments_μB": {"Cu1": [0.66, -0.66], "Cu2": [0.67, -0.67], "O1": [0.12, -0.12], "O2": [0.03, -0.03]}, "with_spin_orbit": {"sizes_of_spin_moments_μB": {"Cu": 0.66}}, "without_it_on_the_same_k_points": {"sizes_of_spin_moments_μB": {"Cu": 0.66}}, "list_of_orders": [{"order": "the ground state's order (spins opposed in none of the Cu1–Cu2 pairs at 2.93 Å, all at 4.30 Å, none of the Cu1–Cu1 pairs at 4.65 Å and all of the Cu2–Cu2 pairs at 5.56 Å)", "energy_meV_per_magnetic_atom": -10.5}, {"order": "spins opposed in none of the Cu1–Cu2 pairs at 2.93 Å, all at 4.30 Å, all of the Cu1–Cu1 pairs at 4.65 Å and all of the Cu2–Cu2 pairs at 5.56 Å", "energy_meV_per_magnetic_atom": -10.2}, {"order": "spins opposed in half of the Cu1–Cu2 pairs at 2.93 Å, half at 4.30 Å, all of the Cu1–Cu1 pairs at 4.65 Å and none of the Cu2–Cu2 pairs at 5.56 Å", "energy_meV_per_magnetic_atom": -8.5}, {"order": "parallel spins", "energy_meV_per_magnetic_atom": 0}]}, "structure": {"cell": {"a": 8.927, "b": 11.133, "c": 9.29}, "sites": [["Pb", "4a", 0, 0, 0.25], ["Cu", "4d", 0.5, 0, 0], ["Cu", "8j", 0.2495, 0.3294, 0], ["V", "8g", 0, 0.2955, 0.25], ["O", "16k", 0.098, 0.3897, 0.1343], ["O", "16k", 0.1145, 0.2023, 0.3433], ["Cl", "8j", 0.1875, 0.0842, 0]], "relaxed_in": "r²SCAN", "starting_structure": "a measured one from the Crystallography Open Database"}, "ground_state": {"method": "r²SCAN", "program": "dft", "energy_above_hull_meV_per_atom": 0}, "notes_on_the_results": {"notes": ["By their coarse meshes of k-points, the list's energies can be several meV off.", "Learned potentials relaxed some other structures of this formula and put them higher, and DFT didn't calculate them, so one may still be lower.", "Spins are parallel out to 2.93 Å, and opposed in all of the Cu1–Cu2 pairs at 4.30 Å and in none of the Cu1–Cu1 pairs at 4.64 Å. The spins form (010) layers 1.9 Å apart, three up and three down. The pairs that Cl bridges at over 140° are Cu–Cl–Cu at 5.57 Å (157°), all opposed.", "This is the lowest state found from 19 collinear starts. The list's distances and energies, per Cu, are from rougher runs with fewer k-points, on the structure relaxed from parallel spins. With the two compared states relaxed and with the full k-points, this state lies 10.8 meV per Cu below parallel spins. The list leaves out further states, from −7.8 up.", "Without a U, the gap in r²SCAN of a compound with moments on an open d shell can be several times too narrow."]}}